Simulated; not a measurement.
{"material": "amorphous Ca₀.₉Sc₀.₁O₁.₀₅ on Ge", "family": "amorphous insulators on silicon, germanium and other cubic channels", "design": {"channel": "Ge", "host": "Ca", "guest": "Sc", "share": 0.1, "nitrogen": 0}, "what": "one periodic stack of amorphous Ca₀.₉Sc₀.₁O₁.₀₅ and Ge(001), with two interfaces", "formula": "Ca59Sc6Ge88O84", "method": "A stack is periodic, with two abrupt interfaces on Ge(001), and has no native oxide, interlayer, hydrogen or fixed charge. The insulator has just enough extra anions to take the electrons of the faces' cut bonds. The insulator was melted and quenched between the faces by the learned potential PET-MAD, with every mass set to 25 u, under restraints that keep the channel whole, its back bonds free of anions, the anions apart and the film unpolarised. Then r²SCAN relaxed it for up to about eight steps at one k-point, with the channel's inner planes held, and lined up the two sides by the potentials at their atoms. The insulator's edges are medians over 6 cells of the glass alone, which PET-MAD quenched and r²SCAN relaxed. They are from PBE0 with 1/ε∞ of exact exchange, in one snapshot of PET-MAD's zero-point and 300 K vibrations. The channel's edges are HSE06's at r²SCAN's lattice, with the valence edge raised as spin–orbit coupling raises r²SCAN's. The code is our DFT code, but for the channel's lattice and spin–orbit shift and the glass's ε∞, which are VASP's.", "check_against_measurements": {"summary": "This method failed its check, against internal photoemission from one group on 12 channels and photoemission from seven groups on silicon. Between channels, a change in the insulator's conduction edge over the channel's valence edge was 0.68 eV off (root mean square), where 0.5 was allowed and predicting no change gives 0.70. A change of insulator was 0.69 eV off for electrons, against 0.64, and 0.87 for holes, against 0.92. Without silica, both were about twice as far off as predicting no change. Against internal photoemission, the conduction edges of insulators other than silica lay 0.5 eV too low on silicon, on average, and 0.5 eV too high on germanium. Barriers for holes were 0.7 eV too high on average, and Al₂O₃'s and HfO₂'s on silicon 0.9 to 2.3 eV too high. Nine of the alloy channels weren't compared, SiGe among them. The channel's gap, which the barrier for electrons subtracts, is unchecked, as are the density, the permittivity and the bonds.", "properties": {}}, "caveats": ["The potential feels no long-range field, and it sets where the ions near the interface end up, and so the interface's dipole. Melting eight pairs again in r²SCAN moved their mean barriers by up to 0.7 eV, and the standard errors leave that out.", "A stack has a gap if r²SCAN gives it over 0.3 eV at its one k-point. The others are averaged in, and the mean is unsound if they are the majority.", "By our own rule, a cell is partly crystallised if its cations' strongest Bragg peak is over half a perfect crystal's. Glassy ones have 0.15 to 0.4 of it, and some lie between.", "The hybrid's gaps of these glasses can miss those of real films by about 2 eV either way. Silica's is 9.9 eV against a measured 8.9 (Afanas'ev and Stesmans, 2000)."], "this_stack": {"electron_barrier_ev": 2.914, "hole_barrier_ev": 1.439, "r2scan_gap_at_one_k_point_ev": 0.069}, "mean_of_all_stacks": {"electron_barrier_ev": 2.109, "hole_barrier_ev": 2.244, "percent_with_a_gap": 80.0}, "partly_crystallised": false, "strongest_bragg_peak_of_the_cations": 0.261, "mean_atom_of_the_channel_faces": {"bonds_to_insulator_anions": 1.938, "bonds_to_insulator_cations": 0.0, "bonds_along_the_face": 0.125, "share_with_under_four_bonds": 0.0}, "largest_force_left_ev_angstrom": 0.075, "quench_ps": 14.4, "structure_from_learned_potential": {"lattice_angstrom": [[11.361, 0.0, 0.0], [0.0, 11.361, 0.0], [0.0, 0.0, 36.256]], "sites_fractional": [["Ge", 0.024, 0.0167, 0.3987], ["Ge", 0.2304, 0.2343, 0.3955], ["Ge", 0.9905, 0.4819, 0.3897], ["Ge", 0.2804, 0.7831, 0.3982], ["Ge", 0.4971, 0.9881, 0.3974], ["Ge", 0.7564, 0.2761, 0.3987], ["Ge", 0.5187, 0.5306, 0.3941], ["Ge", 0.7452, 0.7243, 0.3909], ["Ge", 0.1291, 0.369, 0.3525], ["Ge", 0.3768, 0.1233, 0.3573], ["Ge", 0.1345, 0.8833, 0.3565], ["Ge", 0.3768, 0.6379, 0.3554], ["Ge", 0.6225, 0.3806, 0.3553], ["Ge", 0.8723, 0.1255, 0.3597], ["Ge", 0.6286, 0.8737, 0.3557], ["Ge", 0.8806, 0.621, 0.3506], ["Ge", 0.996, 0.2464, 0.3153], ["Ge", 0.2542, 0.0035, 0.3148], ["Ge", 0.007, 0.7559, 0.3154], ["Ge", 0.2537, 0.5037, 0.3156], ["Ge", 0.4993, 0.2505, 0.3163], ["Ge", 0.7525, 0.0018, 0.3166], ["Ge", 0.5027, 0.7537, 0.3144], ["Ge", 0.7492, 0.4982, 0.3134], ["Ge", 0.125, 0.125, 0.2742], ["Ge", 0.375, 0.375, 0.2742], ["Ge", 0.125, 0.625, 0.2742], ["Ge", 0.375, 0.875, 0.2742], ["Ge", 0.625, 0.125, 0.2742], ["Ge", 0.875, 0.375, 0.2742], ["Ge", 0.625, 0.625, 0.2742], ["Ge", 0.875, 0.875, 0.2742], ["Ge", 0.0, 0.0, 0.235], ["Ge", 0.25, 0.25, 0.235], ["Ge", 0.0, 0.5, 0.235], ["Ge", 0.25, 0.75, 0.235], ["Ge", 0.5, 0.0, 0.235], ["Ge", 0.75, 0.25, 0.235], ["Ge", 0.5, 0.5, 0.235], ["Ge", 0.75, 0.75, 0.235], ["Ge", 0.125, 0.375, 0.1958], ["Ge", 0.375, 0.125, 0.1958], ["Ge", 0.125, 0.875, 0.1958], ["Ge", 0.375, 0.625, 0.1958], ["Ge", 0.625, 0.375, 0.1958], ["Ge", 0.875, 0.125, 0.1958], ["Ge", 0.625, 0.875, 0.1958], ["Ge", 0.875, 0.625, 0.1958], ["Ge", 0.0, 0.25, 0.1567], ["Ge", 0.25, 0.0, 0.1567], ["Ge", 0.0, 0.75, 0.1567], ["Ge", 0.25, 0.5, 0.1567], ["Ge", 0.5, 0.25, 0.1567], ["Ge", 0.75, 0.0, 0.1567], ["Ge", 0.5, 0.75, 0.1567], ["Ge", 0.75, 0.5, 0.1567], ["Ge", 0.125, 0.125, 0.1175], ["Ge", 0.375, 0.375, 0.1175], ["Ge", 0.125, 0.625, 0.1175], ["Ge", 0.375, 0.875, 0.1175], ["Ge", 0.625, 0.125, 0.1175], ["Ge", 0.875, 0.375, 0.1175], ["Ge", 0.625, 0.625, 0.1175], ["Ge", 0.875, 0.875, 0.1175], ["Ge", 0.0005, 0.9975, 0.0762], ["Ge", 0.2498, 0.2537, 0.0766], ["Ge", 0.9928, 0.5035, 0.0789], ["Ge", 0.2483, 0.7573, 0.0775], ["Ge", 0.4987, 0.0015, 0.0775], ["Ge", 0.7561, 0.2479, 0.0792], ["Ge", 0.4925, 0.5045, 0.0779], ["Ge", 0.7504, 0.7556, 0.0768], ["Ge", 0.1154, 0.3851, 0.039], ["Ge", 0.3733, 0.1217, 0.0373], ["Ge", 0.1276, 0.8761, 0.0343], ["Ge", 0.37, 0.6362, 0.0372], ["Ge", 0.6299, 0.3781, 0.0446], ["Ge", 0.8767, 0.1261, 0.0377], ["Ge", 0.6279, 0.8836, 0.0372], ["Ge", 0.8804, 0.6333, 0.0377], ["Ge", 0.0052, 0.2457, 0.9974], ["Ge", 0.2199, 0.0252, 0.9887], ["Ge", 0.0412, 0.7088, 0.9963], ["Ge", 0.2067, 0.545, 0.002], ["Ge", 0.5316, 0.2407, 0.0039], ["Ge", 0.7368, 0.0251, 0.9961], ["Ge", 0.5151, 0.7474, 0.9978], ["Ge", 0.7243, 0.5227, 0.0047], ["O", 0.0233, 0.2929, 0.5053], ["O", 0.6323, 0.1391, 0.9797], ["O", 0.6767, 0.6167, 0.8945], ["Ca", 0.514, 0.0043, 0.7262], ["Ca", 0.7029, 0.4346, 0.5416], ["O", 0.8202, 0.5911, 0.83], ["Ca", 0.7446, 0.2889, 0.9298], ["Ca", 0.6474, 0.7887, 0.55], ["Sc", 0.3776, 0.1553, 0.5305], ["O", 0.0334, 0.6628, 0.6386], ["Ca", 0.7883, 0.7632, 0.8565], ["O", 0.974, 0.4887, 0.7661], ["Ca", 0.0133, 0.7313, 0.45], ["O", 0.548, 0.8653, 0.5977], ["Ca", 0.9035, 0.3944, 0.4682], ["O", 0.5162, 0.0346, 0.5351], ["Ca", 0.1288, 0.7126, 0.8759], ["O", 0.0747, 0.0244, 0.5407], ["Ca", 0.5605, 0.5017, 0.9332], ["O", 0.0541, 0.083, 0.887], ["O", 0.5047, 0.6329, 0.8203], ["O", 0.8277, 0.9111, 0.6752], ["Sc", 0.7128, 0.4814, 0.8581], ["Ca", 0.4835, 0.2948, 0.45], ["O", 0.3739, 0.3672, 0.8187], ["Ca", 0.3921, 0.6135, 0.5378], ["O", 0.2463, 0.2662, 0.5528], ["O", 0.2685, 0.3618, 0.652], ["Ca", 0.9608, 0.0639, 0.6581], ["O", 0.88, 0.3769, 0.4054], ["O", 0.6513, 0.4029, 0.8092], ["O", 0.793, 0.9809, 0.9545], ["O", 0.8257, 0.0471, 0.5039], ["O", 0.292, 0.0462, 0.4963], ["O", 0.0627, 0.3163, 0.8295], ["Ca", 0.8703, 0.9833, 0.7378], ["O", 0.461, 0.4911, 0.4371], ["Ca", 0.9424, 0.3971, 0.6103], ["O", 0.5415, 0.346, 0.6171], ["Sc", 0.2133, 0.0736, 0.9088], ["O", 0.3251, 0.6329, 0.8821], ["O", 0.8806, 0.0285, 0.7981], ["O", 0.0602, 0.5269, 0.8927], ["O", 0.8324, 0.7824, 0.571], ["O", 0.5897, 0.3627, 0.8865], ["O", 0.5185, 0.1459, 0.8135], ["Ca", 0.1982, 0.5639, 0.6241], ["O", 0.4177, 0.8947, 0.7685], ["Ca", 0.6894, 0.0263, 0.8082], ["O", 0.345, 0.1161, 0.7102], ["O", 0.8169, 0.758, 0.4324], ["Ca", 0.113, 0.644, 0.7582], ["Ca", 0.6747, 0.7622, 0.7042], ["Ca", 0.318, 0.5752, 0.8192], ["O", 0.7513, 0.4597, 0.9614], ["Ca", 0.2519, 0.5124, 0.4478], ["O", 0.98, 0.7273, 0.9526], ["Ca", 0.7652, 0.9428, 0.4556], ["O", 0.2508, 0.5049, 0.507], ["Ca", 0.4767, 0.9815, 0.9275], ["Ca", 0.0312, 0.9924, 0.832], ["O", 0.4926, 0.3306, 0.9665], ["Ca", 0.0024, 0.505, 0.8299], ["O", 0.3361, 0.0792, 0.9577], ["Ca", 0.0325, 0.2944, 0.7652], ["Ca", 0.1487, 0.8083, 0.661], ["O", 0.1517, 0.8263, 0.7271], ["O", 0.5647, 0.0432, 0.4377], ["O", 0.3716, 0.8128, 0.531], ["Ca", 0.1772, 0.2177, 0.6856], ["Ca", 0.8919, 0.5562, 0.9219], ["Ca", 0.1119, 0.1223, 0.4837], ["Ca", 0.2997, 0.4743, 0.7062], ["Ca", 0.6029, 0.5352, 0.6092], ["Sc", 0.5297, 0.3073, 0.8351], ["O", 0.8378, 0.3926, 0.8867], ["Sc", 0.1477, 0.392, 0.532], ["O", 0.9915, 0.9514, 0.4412], ["Ca", 0.6759, 0.6417, 0.4766], ["O", 0.4909, 0.2682, 0.5085], ["Ca", 0.1584, 0.1144, 0.5912], ["Ca", 0.5749, 0.7822, 0.7868], ["Ca", 0.3452, 0.7631, 0.7255], ["O", 0.8015, 0.5144, 0.5917], ["O", 0.5893, 0.5987, 0.5375], ["Ca", 0.4833, 0.2745, 0.6728], ["Ca", 0.3589, 0.3643, 0.5975], ["O", 0.6199, 0.8702, 0.8437], ["O", 0.7063, 0.2745, 0.4447], ["Ca", 0.2309, 0.2379, 0.8366], ["O", 0.2184, 0.7218, 0.4378], ["O", 0.1327, 0.6504, 0.8189], ["Ca", 0.2999, 0.2814, 0.9606], ["O", 0.3052, 0.8612, 0.6154], ["Ca", 0.9131, 0.1736, 0.5468], ["O", 0.2136, 0.076, 0.8015], ["Ca", 0.9214, 0.9028, 0.5329], ["Ca", 0.7849, 0.5218, 0.7732], ["Ca", 0.1884, 0.0125, 0.7411], ["Sc", 0.4087, 0.9245, 0.5737], ["O", 0.0289, 0.7582, 0.5091], ["O", 0.1223, 0.1335, 0.4157], ["O", 0.9437, 0.2753, 0.9547], ["O", 0.7313, 0.242, 0.554], ["Ca", 0.3617, 0.2511, 0.7592], ["O", 0.3171, 0.5946, 0.7565], ["Ca", 0.3878, 0.9923, 0.8203], ["Ca", 0.6562, 0.1485, 0.5055], ["O", 0.4838, 0.8073, 0.9551], ["Ca", 0.1921, 0.8719, 0.5146], ["O", 0.6448, 0.8294, 0.4889], ["O", 0.9657, 0.8356, 0.872], ["O", 0.9767, 0.1997, 0.6094], ["O", 0.0112, 0.124, 0.7179], ["Ca", 0.5113, 0.5101, 0.7683], ["O", 0.4664, 0.3731, 0.7252], ["O", 0.2293, 0.2591, 0.903], ["O", 0.3732, 0.1026, 0.59], ["O", 0.1459, 0.1708, 0.9905], ["O", 0.1443, 0.9605, 0.9506], ["O", 0.6496, 0.638, 0.7487], ["O", 0.1549, 0.0378, 0.652], ["O", 0.0772, 0.4774, 0.5742], ["Ca", 0.5868, 0.1714, 0.5943], ["O", 0.2619, 0.477, 0.9623], ["O", 0.3428, 0.9936, 0.8828], ["O", 0.3927, 0.8814, 0.4174], ["O", 0.2878, 0.6564, 0.6737], ["O", 0.1988, 0.3249, 0.7373], ["O", 0.6529, 0.6818, 0.648], ["Ca", 0.5049, 0.7184, 0.873], ["O", 0.4951, 0.8576, 0.6864], ["O", 0.2837, 0.3052, 0.4347], ["Ca", 0.8446, 0.7025, 0.6265], ["Ca", 0.2403, 0.4734, 0.9014], ["O", 0.389, 0.564, 0.5976], ["O", 0.5622, 0.1001, 0.6551], ["Ca", 0.4644, 0.9206, 0.4843], ["Ca", 0.3621, 0.0164, 0.6513], ["O", 0.6804, 0.9313, 0.7526], ["Ca", 0.6483, 0.927, 0.6457], ["Ca", 0.9639, 0.9283, 0.9255], ["O", 0.0397, 0.5249, 0.4339], ["O", 0.6377, 0.6233, 0.4107], ["Ca", 0.9349, 0.6191, 0.5468], ["Ca", 0.0133, 0.287, 0.8894], ["O", 0.6055, 0.6179, 0.9883], ["Ca", 0.4388, 0.7292, 0.6379], ["O", 0.8224, 0.5287, 0.5014]]}, "structure_after_r2scan": {"lattice_angstrom": [[11.361, 0.0, 0.0], [0.0, 11.361, 0.0], [0.0, 0.0, 36.256]], "sites_fractional": [["Ge", 0.0281, 0.0132, 0.3985], ["Ge", 0.2289, 0.2306, 0.3918], ["Ge", 0.9862, 0.4774, 0.3902], ["Ge", 0.2713, 0.7714, 0.3945], ["Ge", 0.4865, 0.978, 0.3965], ["Ge", 0.7545, 0.2714, 0.3957], ["Ge", 0.5203, 0.5271, 0.3944], ["Ge", 0.747, 0.7217, 0.3908], ["Ge", 0.1246, 0.3682, 0.351], ["Ge", 0.3754, 0.1183, 0.3551], ["Ge", 0.1301, 0.879, 0.3543], ["Ge", 0.3777, 0.6307, 0.3539], ["Ge", 0.62, 0.3775, 0.3536], ["Ge", 0.8731, 0.1203, 0.359], ["Ge", 0.6272, 0.8699, 0.3554], ["Ge", 0.8801, 0.6182, 0.3502], ["Ge", 0.9933, 0.2441, 0.3149], ["Ge", 0.2516, 0.0002, 0.3139], ["Ge", 0.0038, 0.7526, 0.3145], ["Ge", 0.2516, 0.5007, 0.3148], ["Ge", 0.4974, 0.248, 0.3151], ["Ge", 0.7505, 0.9994, 0.3162], ["Ge", 0.5021, 0.7514, 0.3141], ["Ge", 0.7479, 0.4968, 0.3133], ["Ge", 0.125, 0.125, 0.2742], ["Ge", 0.375, 0.375, 0.2742], ["Ge", 0.125, 0.625, 0.2742], ["Ge", 0.375, 0.875, 0.2742], ["Ge", 0.625, 0.125, 0.2742], ["Ge", 0.875, 0.375, 0.2742], ["Ge", 0.625, 0.625, 0.2742], ["Ge", 0.875, 0.875, 0.2742], ["Ge", 0.0, 0.0, 0.235], ["Ge", 0.25, 0.25, 0.235], ["Ge", 0.0, 0.5, 0.235], ["Ge", 0.25, 0.75, 0.235], ["Ge", 0.5, 0.0, 0.235], ["Ge", 0.75, 0.25, 0.235], ["Ge", 0.5, 0.5, 0.235], ["Ge", 0.75, 0.75, 0.235], ["Ge", 0.125, 0.375, 0.1958], ["Ge", 0.375, 0.125, 0.1958], ["Ge", 0.125, 0.875, 0.1958], ["Ge", 0.375, 0.625, 0.1958], ["Ge", 0.625, 0.375, 0.1958], ["Ge", 0.875, 0.125, 0.1958], ["Ge", 0.625, 0.875, 0.1958], ["Ge", 0.875, 0.625, 0.1958], ["Ge", 0.0, 0.25, 0.1567], ["Ge", 0.25, 0.0, 0.1567], ["Ge", 0.0, 0.75, 0.1567], ["Ge", 0.25, 0.5, 0.1567], ["Ge", 0.5, 0.25, 0.1567], ["Ge", 0.75, 0.0, 0.1567], ["Ge", 0.5, 0.75, 0.1567], ["Ge", 0.75, 0.5, 0.1567], ["Ge", 0.125, 0.125, 0.1175], ["Ge", 0.375, 0.375, 0.1175], ["Ge", 0.125, 0.625, 0.1175], ["Ge", 0.375, 0.875, 0.1175], ["Ge", 0.625, 0.125, 0.1175], ["Ge", 0.875, 0.375, 0.1175], ["Ge", 0.625, 0.625, 0.1175], ["Ge", 0.875, 0.875, 0.1175], ["Ge", 0.9999, 0.9973, 0.0756], ["Ge", 0.2522, 0.2501, 0.077], ["Ge", 0.9939, 0.5023, 0.0785], ["Ge", 0.246, 0.7563, 0.0776], ["Ge", 0.4974, 0.0017, 0.0775], ["Ge", 0.7557, 0.2476, 0.0791], ["Ge", 0.4918, 0.5047, 0.0792], ["Ge", 0.7518, 0.7522, 0.0761], ["Ge", 0.1226, 0.3823, 0.0401], ["Ge", 0.364, 0.1127, 0.0362], ["Ge", 0.122, 0.8687, 0.0328], ["Ge", 0.3667, 0.6304, 0.0383], ["Ge", 0.6213, 0.3735, 0.0455], ["Ge", 0.8775, 0.1282, 0.0361], ["Ge", 0.6245, 0.8805, 0.0372], ["Ge", 0.8764, 0.6245, 0.0351], ["Ge", 0.0116, 0.2536, 0.9975], ["Ge", 0.2056, 0.0169, 0.9864], ["Ge", 0.043, 0.6935, 0.9939], ["Ge", 0.2139, 0.5337, 0.0002], ["Ge", 0.5224, 0.2339, 0.0056], ["Ge", 0.7324, 0.0227, 0.997], ["Ge", 0.5057, 0.7435, 0.9992], ["Ge", 0.7101, 0.5138, 0.0041], ["O", 0.0027, 0.2649, 0.5042], ["O", 0.6307, 0.1393, 0.983], ["O", 0.609, 0.5965, 0.8916], ["Ca", 0.4765, 0.9851, 0.7248], ["Ca", 0.6966, 0.4168, 0.5465], ["O", 0.7742, 0.5708, 0.8322], ["Ca", 0.6724, 0.2747, 0.9294], ["Ca", 0.6044, 0.7637, 0.5496], ["Sc", 0.3534, 0.1425, 0.5314], ["O", 0.0028, 0.6695, 0.6237], ["Ca", 0.7398, 0.7375, 0.8623], ["O", 0.925, 0.4748, 0.7645], ["Ca", 0.0129, 0.7285, 0.4541], ["O", 0.5123, 0.8523, 0.5986], ["Ca", 0.8909, 0.3789, 0.4684], ["O", 0.4917, 0.0145, 0.5329], ["Ca", 0.0804, 0.6868, 0.8779], ["O", 0.0314, 0.0043, 0.5469], ["Ca", 0.52, 0.5048, 0.9378], ["O", 0.0237, 0.0642, 0.8841], ["O", 0.4382, 0.6253, 0.814], ["O", 0.8026, 0.8793, 0.6714], ["Sc", 0.6706, 0.4591, 0.8609], ["Ca", 0.4835, 0.2859, 0.4476], ["O", 0.3327, 0.3505, 0.8146], ["Ca", 0.371, 0.5834, 0.5377], ["O", 0.224, 0.2504, 0.5537], ["O", 0.1686, 0.3718, 0.6451], ["Ca", 0.9255, 0.0423, 0.6563], ["O", 0.8761, 0.3712, 0.4035], ["O", 0.6049, 0.392, 0.8101], ["O", 0.7785, 0.9744, 0.9547], ["O", 0.7997, 0.0249, 0.503], ["O", 0.258, 0.014, 0.5076], ["O", 0.0185, 0.2984, 0.8263], ["Ca", 0.8366, 0.9535, 0.7355], ["O", 0.4697, 0.49, 0.4383], ["Ca", 0.9492, 0.38, 0.6153], ["O", 0.5007, 0.3263, 0.6238], ["Sc", 0.1819, 0.0581, 0.9066], ["O", 0.2724, 0.6161, 0.8786], ["O", 0.8448, 0.9954, 0.7954], ["O", 0.031, 0.4909, 0.8895], ["O", 0.7872, 0.7584, 0.5702], ["O", 0.5412, 0.3432, 0.8859], ["O", 0.491, 0.1264, 0.8133], ["Ca", 0.1632, 0.5607, 0.6179], ["O", 0.3791, 0.8774, 0.7654], ["Ca", 0.6548, 0.0018, 0.8071], ["O", 0.3186, 0.1121, 0.7042], ["O", 0.8215, 0.7631, 0.4303], ["Ca", 0.0567, 0.6352, 0.7573], ["Ca", 0.6279, 0.7387, 0.7042], ["Ca", 0.2577, 0.5579, 0.8158], ["O", 0.7188, 0.4456, 0.9609], ["Ca", 0.2461, 0.5015, 0.4467], ["O", 0.9868, 0.7024, 0.9492], ["Ca", 0.7256, 0.9203, 0.4575], ["O", 0.2319, 0.482, 0.5043], ["Ca", 0.4384, 0.9442, 0.92], ["Ca", 0.984, 0.9569, 0.8329], ["O", 0.4881, 0.3123, 0.9649], ["Ca", 0.9565, 0.4879, 0.829], ["O", 0.3203, 0.0585, 0.9533], ["Ca", 0.9885, 0.2823, 0.7628], ["Ca", 0.1042, 0.801, 0.6575], ["O", 0.1004, 0.8148, 0.7243], ["O", 0.5467, 0.0295, 0.4376], ["O", 0.3605, 0.7841, 0.532], ["Ca", 0.1316, 0.2083, 0.6806], ["Ca", 0.8934, 0.4914, 0.9315], ["Ca", 0.0772, 0.0776, 0.489], ["Ca", 0.2454, 0.4636, 0.7024], ["Ca", 0.5754, 0.5084, 0.613], ["Sc", 0.4866, 0.2891, 0.8338], ["O", 0.7957, 0.3658, 0.8896], ["Sc", 0.1257, 0.3702, 0.5297], ["O", 0.0032, 0.9462, 0.4406], ["Ca", 0.6435, 0.6058, 0.4789], ["O", 0.4653, 0.2433, 0.5036], ["Ca", 0.1359, 0.0893, 0.5923], ["Ca", 0.5335, 0.7651, 0.7856], ["Ca", 0.2946, 0.7483, 0.7243], ["O", 0.7839, 0.4892, 0.5976], ["O", 0.5672, 0.5669, 0.538], ["Ca", 0.4764, 0.2488, 0.6798], ["Ca", 0.3171, 0.3448, 0.6029], ["O", 0.5791, 0.8488, 0.8433], ["O", 0.6984, 0.2652, 0.4404], ["Ca", 0.1888, 0.2228, 0.8343], ["O", 0.2095, 0.7028, 0.4323], ["O", 0.0774, 0.6422, 0.8178], ["Ca", 0.2979, 0.2613, 0.9553], ["O", 0.2486, 0.8648, 0.6019], ["Ca", 0.8879, 0.1581, 0.55], ["O", 0.1944, 0.0824, 0.7917], ["Ca", 0.8835, 0.8809, 0.5353], ["Ca", 0.7363, 0.5061, 0.7753], ["Ca", 0.1445, 0.0038, 0.7353], ["Sc", 0.3881, 0.9181, 0.5702], ["O", 0.0103, 0.7462, 0.5138], ["O", 0.1251, 0.1315, 0.4131], ["O", 0.9611, 0.3111, 0.9561], ["O", 0.7016, 0.2203, 0.5566], ["Ca", 0.3072, 0.2376, 0.7562], ["O", 0.2529, 0.5788, 0.7529], ["Ca", 0.3485, 0.9817, 0.8161], ["Ca", 0.631, 0.1286, 0.5081], ["O", 0.4607, 0.7876, 0.9557], ["Ca", 0.1623, 0.8422, 0.5402], ["O", 0.6092, 0.7974, 0.4866], ["O", 0.92, 0.8164, 0.8732], ["O", 0.9576, 0.1817, 0.6107], ["O", 0.9694, 0.1039, 0.7145], ["Ca", 0.4588, 0.4917, 0.7679], ["O", 0.412, 0.3671, 0.7224], ["O", 0.2062, 0.2392, 0.8999], ["O", 0.3582, 0.0962, 0.5906], ["O", 0.1419, 0.1672, 0.9866], ["O", 0.1162, 0.9559, 0.9506], ["O", 0.6017, 0.6164, 0.7481], ["O", 0.1262, 0.0159, 0.6534], ["O", 0.0514, 0.4602, 0.5694], ["Ca", 0.5589, 0.1585, 0.5986], ["O", 0.2741, 0.4662, 0.9604], ["O", 0.2987, 0.9674, 0.8781], ["O", 0.3779, 0.8736, 0.4138], ["O", 0.2428, 0.6548, 0.6687], ["O", 0.1483, 0.3108, 0.7312], ["O", 0.6108, 0.6674, 0.6471], ["Ca", 0.4493, 0.6954, 0.8679], ["O", 0.4484, 0.8433, 0.6832], ["O", 0.2934, 0.3093, 0.427], ["Ca", 0.8094, 0.6899, 0.6273], ["Ca", 0.2131, 0.4512, 0.9006], ["O", 0.3601, 0.5438, 0.5978], ["O", 0.5445, 0.0781, 0.6568], ["Ca", 0.4261, 0.8958, 0.4846], ["Ca", 0.3388, 0.9999, 0.6502], ["O", 0.6433, 0.9065, 0.7488], ["Ca", 0.6187, 0.9022, 0.646], ["Ca", 0.9397, 0.9077, 0.9263], ["O", 0.0321, 0.5171, 0.4344], ["O", 0.6417, 0.6177, 0.4089], ["Ca", 0.9138, 0.6033, 0.5522], ["Ca", 0.975, 0.2665, 0.887], ["O", 0.5966, 0.6157, 0.989], ["Ca", 0.4022, 0.7148, 0.6349], ["O", 0.8033, 0.5056, 0.5026]]}, "definitions": "The barrier for holes is the channel's valence edge less the insulator's, and that for electrons is the insulator's conduction edge less the channel's. By our own rule, the glass's valence edge passes over one filled level for every 20 anions, which in oxides usually puts it 0.2 to 0.7 eV under the highest, and with nitrogen can put it further. Its conduction edge passes over up to as many empty levels that are spread over fewer than ten atoms.", "run_times": ["r²SCAN and HSE06 on the channel's crystal in our DFT code (8 atoms): 44 s on 16 vCPUs (Intel Xeon).", "melt, quench and vibrations of the glass with PET-MAD, 6 runs (115 atoms): 2,684 to 2,909 s each on 4 vCPUs (AMD EPYC).", "r²SCAN relaxation of the glass in our DFT code, 6 runs (115 atoms): 146 to 559 s each on 16 vCPUs (AMD EPYC, Intel Xeon).", "levels of the glass in our DFT code, once with HSE06 and twice with dielectric-dependent PBE0, 6 runs (115 atoms): 338 to 557 s each on 16 vCPUs (AMD EPYC, Intel Xeon).", "melt and quench of the insulator on the channel with PET-MAD, 10 runs (237 atoms): 529 to 1,147 s each on 16 vCPUs (AMD EPYC, Intel Xeon).", "r²SCAN relaxation of the stack in our DFT code, 10 runs (237 atoms): 375 to 648 s each on 16 vCPUs (AMD EPYC, Intel Xeon)."]}